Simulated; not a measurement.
{"subject": "A step of wet etching: the Si–N bond of Si(NHSiH₃)₂(OH)–NHSiH₃, attacked in water by HO₂⁻, keeping its O–O bond, with 3 further water molecules", "context": "The cluster is a free molecule that stands for one site of silicon nitride, with no lattice to hold it. The etchant is met in the SC-1 clean. Clusters and etchants are crossed systematically, so this needn't be a workable etch, and one step's rate isn't a film's etch rate.", "cluster_smiles": "O[Si:1](N[SiH3])(N[SiH3])[NH:2][SiH3]", "etchant_smiles": "[O-:3]O", "numbered_atoms": "1 is the centre, 2 leaves it, and 3 or an atom like it attacks. Protons on N, O, S and halogens are free to move, so the names are of the starting forms.", "total_charge": -1, "method": {"search": "A learned potential (OrbMol-v2), with a correction for the solvent that we fitted to DFT, searched at random for the complexes, intermediates and saddles, with protons passing directly or by way of the other molecules. It kept only paths on which the named etchant breaks the named bond, though a water may bind the centre too, and which leave the cluster's other bonds whole. So an attack by another of the molecules, on another bond or on a capping group may be faster. Most of that search ran on a quicker network that we taught to copy the potential, which then refined the lowest. All structures are closed shells, so no path by way of radicals, or of the solid's own electrons and holes, was searched.", "structures_and_vibrations": "B3LYP-D4 in PySCF, in a C-PCM continuum of water with SMD's radii (but at least 2 Å for metals), then converged the lowest candidates, followed each saddle downhill to both its ends by relaxations in short steps, and gave the vibrations, by differences of its forces. Its basis is def2-SVP on H to F, and def2-TZVP on heavier atoms without the main groups' f functions, with diffuse functions on N, chalcogens and halogens. Every structure, vibration and energy here is from DFT or beyond. ", "energies": "Final energies are single points by PySCF, in the def2-TZVPD basis with density fitting, in SMD's continuum of water at 25 °C, with SMD18's radii for Br and I and at least 2 Å for each metal. Elements past Kr have def2's scalar-relativistic core potentials, and there is no other relativity, no spin–orbit coupling and no counterpoise correction. The second continuum is C-PCM, with 1.2 times the van der Waals radii (1.32 Å for H, and at least 2.4 Å for metals) and no surface tensions. The values in a vacuum are on the same structures. There most ions with two or more negative charges don't bind their last electrons, which only the basis holds in. CCSD(T) is a composite estimate of its basis limit in a vacuum, with ωB97M-V's solvation energy added: Hartree–Fock in quadruple zeta, MP2's correlation extrapolated from triple and quadruple zeta (both by PySCF), and Psi4's DLPNO-CCSD(T) less its local MP2 in triple zeta, with its normal cut-offs, but for a tight one on pairs and looser ones on triples. The bases are jun-cc-pV(n+d)Z for H, B to F and Al to Cl, cc-pwCVnZ for the d block, and aug-cc-pwCVnZ less its highest diffuse shell for the heavier p block, with core potentials from Cu on. The d block's outer cores and the heavier p block's d shells are correlated, and other cores are frozen. On 14 small reactions of ours, the local approximation was 0.014 eV (0.6% of their mean size) from canonical CCSD(T) on average, and at most 0.04 eV (3%), and bound every complex a little too weakly.", "charges_and_bond_orders": "Charges, Wiberg's bond orders (both in intrinsic atomic orbitals) and frontier levels are ωB97M-V's in SMD. Atoms are numbered by their lines in that point's own structure, and angles are in degrees.", "free_energies": "A free energy adds to each method's energy the zero-point and thermal terms of a rigid rotor and harmonic oscillator, with Grimme's free-rotor entropy for soft modes, at 1 mol/L. Each state is the lowest arrangement that was found for it, with no symmetry number or entropy of conformers, so values are for one bond. Changes of conformer and of hydrogen bonds, the moves of protons away from an intermediate's centre or within the reactants' and products' complexes, and a metal's uptake of water are all taken to be fast.", "barriers_and_rates": "The barrier is the largest rise in free energy along the path, from the separate reactants, their complex, or any intermediate that is reached before that rise's top. B3LYP-D4, with estimated thermal terms, judges which minima off the path are so reached. But where such a minimum seemed deep enough to raise the barrier, and its way in lay within about 30 kJ/mol of that top, ωB97M-V at 25 °C settles it for all methods. Every method's barrier is along the path that is lowest by ωB97M-V, which needn't be its own lowest. Rates are Eyring's, with no tunnelling or recrossing. The continuum is that of pure water at 25 °C at every temperature, which is a rough stand-in for a hot or concentrated bath, and its own entropy is counted in the energy. Bringing molecules together costs a gas's entropy here, so a barrier from the separate reactants probably grows too fast with temperature, by roughly 15 kJ/mol in 100 K, and these rates give no reliable activation energy."}, "known_errors": "These calculations missed their check against measurements, in every method. On 31 measured rates of molecules in water, ωB97M-V's barriers are 13 kJ/mol (17%) off on average, which is over a hundredfold in rate. It orders 49 of 53 clearly different pairs of molecules' rates rightly, but its differences are about as far off as the measured ones are large. Against 19 etch rates of Si, Ge and their compounds, each taken as one site's barrier, it's 27 kJ/mol (30%) off, and orders only 16 of 21 clear pairs rightly, so it doesn't predict selectivities. Its 22 activation energies are 30 kJ/mol (51%) too low on average. No molecule tested an oxidation, fluoride's attack on Si, or any bond of Si or Ge but Si–O, and nothing tested HfO₂, ZrO₂, a low-k film or any III–V compound but AlN. For Si–N bonds, ωB97M-V's barriers are 38 kJ/mol (40%) too low on average against six etch rates of silicon nitride, and they wrongly make it faster than silica in dilute HF. In our own tests, three new searches in place of the one, with an earlier and less thorough way of following them up, moved 102 barriers by 4 kJ/mol (6%) on average, 13 of them by over 10, and by at most 26. Converging and vibrating the structures again in a triple-zeta basis on every atom moved 21 smaller cases' barriers by 1.2 kJ/mol (1.4%) on average, and by at most 4. The forces leave out the grid's response. Adding it, on a finer grid, moved 34 structures' free energies by 0.3 kJ/mol on average (0.4% of a typical barrier), and by at most 3.", "separate_reactants": {"about": "The zero of every level is the cluster alone at 1 mol/L, and the etchant together with its waters at 1 mol/L, each in the continuum. The etchant's waters are arranged as in a further search, for forms with fewer hydrogen bonds, whose softer vibrations lower the free energy. ", "cluster": {"centre": "Si2", "centre's_charge": 1.81, "centre's_neighbours": [{"atoms": "Si2–N7", "group": "NH(Si), which leaves", "length_ang": 1.717, "bond_order": 0.75, "charge": -1.2, "hydrogen_bonds_accepted": 0}, {"atoms": "Si2–O1", "group": "OH", "length_ang": 1.654, "bond_order": 0.74, "charge": -0.91, "hydrogen_bonds_accepted": 0, "angle_from_the_leaving_atom": 113}, {"atoms": "Si2–N3", "group": "NH(Si)", "length_ang": 1.715, "bond_order": 0.76, "charge": -1.2, "hydrogen_bonds_accepted": 0, "angle_from_the_leaving_atom": 108}, {"atoms": "Si2–N5", "group": "NH(Si)", "length_ang": 1.712, "bond_order": 0.77, "charge": -1.2, "hydrogen_bonds_accepted": 0, "angle_from_the_leaving_atom": 109}], "highest_filled_eV": -9.811, "lowest_empty_eV": 0.802}, "etchant_with_its_waters": {"molecules": "HO₂⁻ + 3 H₂O", "highest_filled_eV": -8.871, "imaginary_modes_counted_as_real_per_cm": ["54i"]}}, "mechanism": "associative: the centre takes a new group, and the bond breaks afterwards", "lowest_path_found": [{"point": "the reactants' complex", "molecules": "Si₄H₁₂N₃O⁻ + H₂O₂ + 3 H₂O", "free_energy_at_25_C_kJ_per_mol": {"ωB97M-V": 5.7, "PBE0-D3(BJ)": 1.1, "r²SCAN-D4": -1.1, "LC-ωPBE-D3(BJ)": 8.3, "ωB97M-V in C-PCM": -0.1}, "energy_without_thermal_terms_by_ωB97M-V_kJ_per_mol": -67.3, "centre": "Si2", "centre's_charge": 1.76, "centre's_neighbours": [{"atoms": "Si2–N7", "group": "NH(Si), which leaves", "length_ang": 1.733, "bond_order": 0.73, "charge": -1.19, "hydrogen_bonds_accepted": 0}, {"atoms": "Si2–O1", "group": "O", "length_ang": 1.607, "bond_order": 0.9, "charge": -1.01, "hydrogen_bonds_accepted": 3, "angle_from_the_leaving_atom": 113}, {"atoms": "Si2–N3", "group": "NH(Si)", "length_ang": 1.733, "bond_order": 0.72, "charge": -1.2, "hydrogen_bonds_accepted": 0, "angle_from_the_leaving_atom": 108}, {"atoms": "Si2–N5", "group": "NH(Si)", "length_ang": 1.736, "bond_order": 0.71, "charge": -1.2, "hydrogen_bonds_accepted": 0, "angle_from_the_leaving_atom": 105}]}, {"point": "saddle 1", "what": "Between the two ends of its descents, Si2–O9 forms.", "unstable_mode_per_cm": "111i", "that_mode_mostly_changes": ["Si2–O9"], "free_energy_at_25_C_kJ_per_mol": {"ωB97M-V": 46.5, "PBE0-D3(BJ)": 50.9, "r²SCAN-D4": 41.4, "LC-ωPBE-D3(BJ)": 54.2, "ωB97M-V in C-PCM": 41.7}, "energy_without_thermal_terms_by_ωB97M-V_kJ_per_mol": -35.2, "centre": "Si2", "centre's_charge": 1.74, "centre's_neighbours": [{"atoms": "Si2–N7", "group": "NH(Si), which leaves", "length_ang": 1.723, "bond_order": 0.78, "charge": -1.17, "hydrogen_bonds_accepted": 0}, {"atoms": "Si2–O1", "group": "OH", "length_ang": 1.674, "bond_order": 0.68, "charge": -0.91, "hydrogen_bonds_accepted": 1, "angle_from_the_leaving_atom": 113}, {"atoms": "Si2–N3", "group": "NH(Si)", "length_ang": 1.726, "bond_order": 0.77, "charge": -1.17, "hydrogen_bonds_accepted": 0, "angle_from_the_leaving_atom": 121}, {"atoms": "Si2–N5", "group": "NH(Si)", "length_ang": 1.768, "bond_order": 0.66, "charge": -1.18, "hydrogen_bonds_accepted": 0, "angle_from_the_leaving_atom": 100}, {"atoms": "Si2–O9", "group": "O(O)", "length_ang": 2.363, "bond_order": 0.2, "charge": -0.53, "hydrogen_bonds_accepted": 2, "angle_from_the_leaving_atom": 82}]}, {"point": "intermediate 1", "what": "an adduct", "molecules": "Si₄H₁₄N₃O₃⁻ + 3 H₂O", "free_energy_at_25_C_kJ_per_mol": {"ωB97M-V": 31.9, "PBE0-D3(BJ)": 39.4, "r²SCAN-D4": 31.2, "LC-ωPBE-D3(BJ)": 41.8, "ωB97M-V in C-PCM": 25.1}, "energy_without_thermal_terms_by_ωB97M-V_kJ_per_mol": -57.6, "centre": "Si2", "centre's_charge": 1.73, "centre's_neighbours": [{"atoms": "Si2–N7", "group": "NH(Si), which leaves", "length_ang": 1.774, "bond_order": 0.67, "charge": -1.16, "hydrogen_bonds_accepted": 1}, {"atoms": "Si2–O1", "group": "OH", "length_ang": 1.773, "bond_order": 0.54, "charge": -0.9, "hydrogen_bonds_accepted": 1, "angle_from_the_leaving_atom": 91}, {"atoms": "Si2–N3", "group": "NH(Si)", "length_ang": 1.744, "bond_order": 0.73, "charge": -1.18, "hydrogen_bonds_accepted": 0, "angle_from_the_leaving_atom": 118}, {"atoms": "Si2–N5", "group": "NH(Si)", "length_ang": 1.752, "bond_order": 0.73, "charge": -1.17, "hydrogen_bonds_accepted": 0, "angle_from_the_leaving_atom": 120}, {"atoms": "Si2–O9", "group": "O(O)", "length_ang": 1.888, "bond_order": 0.43, "charge": -0.53, "hydrogen_bonds_accepted": 0, "angle_from_the_leaving_atom": 87}]}, {"point": "saddle 2", "what": "Between the two ends of its descents, H15 moves from O10 to N3.", "unstable_mode_per_cm": "867i", "that_mode_mostly_changes": ["O10–H15", "N3–H15"], "free_energy_at_25_C_kJ_per_mol": {"ωB97M-V": 60.0, "PBE0-D3(BJ)": 59.2, "r²SCAN-D4": 45.9, "LC-ωPBE-D3(BJ)": 63.8, "ωB97M-V in C-PCM": 59.2}, "energy_without_thermal_terms_by_ωB97M-V_kJ_per_mol": -16.0, "centre": "Si2", "centre's_charge": 1.73, "centre's_neighbours": [{"atoms": "Si2–N7", "group": "NH(Si), which leaves", "length_ang": 1.742, "bond_order": 0.75, "charge": -1.16, "hydrogen_bonds_accepted": 0}, {"atoms": "Si2–O1", "group": "OH", "length_ang": 1.746, "bond_order": 0.58, "charge": -0.94, "hydrogen_bonds_accepted": 0, "angle_from_the_leaving_atom": 95}, {"atoms": "Si2–N3", "group": "NH₂(Si)", "length_ang": 1.857, "bond_order": 0.53, "charge": -1.05, "hydrogen_bonds_accepted": 0, "angle_from_the_leaving_atom": 115}, {"atoms": "Si2–N5", "group": "NH(Si)", "length_ang": 1.737, "bond_order": 0.77, "charge": -1.16, "hydrogen_bonds_accepted": 0, "angle_from_the_leaving_atom": 130}, {"atoms": "Si2–O9", "group": "O(O)", "length_ang": 1.869, "bond_order": 0.45, "charge": -0.55, "hydrogen_bonds_accepted": 1, "angle_from_the_leaving_atom": 84}], "other_changing_bonds": [{"atoms": "N3–H15", "length_ang": 1.228, "bond_order": 0.48}, {"atoms": "O10–H15", "length_ang": 1.279, "bond_order": 0.36}], "other_imaginary_modes_counted_as_real_per_cm": ["35i"]}, {"point": "intermediate 2", "what": "an adduct", "molecules": "Si₄H₁₄N₃O₃⁻ + 3 H₂O", "free_energy_at_25_C_kJ_per_mol": {"ωB97M-V": 48.0, "PBE0-D3(BJ)": 51.5, "r²SCAN-D4": 39.6, "LC-ωPBE-D3(BJ)": 55.0, "ωB97M-V in C-PCM": 49.0}, "energy_without_thermal_terms_by_ωB97M-V_kJ_per_mol": -40.8, "note": "It's the same molecule as intermediate 3, but for its conformer and any protons away from the centre, with a like group named as the one that leaves. So no saddle need be crossed between them.", "centre": "Si2", "centre's_charge": 1.74, "centre's_neighbours": [{"atoms": "Si2–N7", "group": "NH(Si), which leaves", "length_ang": 1.737, "bond_order": 0.75, "charge": -1.18, "hydrogen_bonds_accepted": 0}, {"atoms": "Si2–O1", "group": "OH", "length_ang": 1.679, "bond_order": 0.69, "charge": -0.91, "hydrogen_bonds_accepted": 1, "angle_from_the_leaving_atom": 120}, {"atoms": "Si2–N3", "group": "NH₂(Si)", "length_ang": 2.078, "bond_order": 0.36, "charge": -0.93, "hydrogen_bonds_accepted": 0, "angle_from_the_leaving_atom": 89}, {"atoms": "Si2–N5", "group": "NH(Si)", "length_ang": 1.736, "bond_order": 0.74, "charge": -1.18, "hydrogen_bonds_accepted": 0, "angle_from_the_leaving_atom": 119}, {"atoms": "Si2–O9", "group": "O(O)", "length_ang": 1.775, "bond_order": 0.54, "charge": -0.59, "hydrogen_bonds_accepted": 0, "angle_from_the_leaving_atom": 92}]}, {"point": "intermediate 3", "what": "an adduct", "molecules": "Si₄H₁₄N₃O₃⁻ + 3 H₂O", "free_energy_at_25_C_kJ_per_mol": {"ωB97M-V": 46.3, "PBE0-D3(BJ)": 49.3, "r²SCAN-D4": 37.5, "LC-ωPBE-D3(BJ)": 52.1, "ωB97M-V in C-PCM": 49.0}, "energy_without_thermal_terms_by_ωB97M-V_kJ_per_mol": -41.7, "note": "It's the same molecule as intermediate 2, but for its conformer and any protons away from the centre, with a like group named as the one that leaves. So no saddle need be crossed between them.", "centre": "Si2", "centre's_charge": 1.74, "centre's_neighbours": [{"atoms": "Si2–N7", "group": "NH₂(Si), which leaves", "length_ang": 2.072, "bond_order": 0.36, "charge": -0.94, "hydrogen_bonds_accepted": 0}, {"atoms": "Si2–O1", "group": "OH", "length_ang": 1.67, "bond_order": 0.72, "charge": -0.93, "hydrogen_bonds_accepted": 0, "angle_from_the_leaving_atom": 84}, {"atoms": "Si2–N3", "group": "NH(Si)", "length_ang": 1.753, "bond_order": 0.71, "charge": -1.16, "hydrogen_bonds_accepted": 1, "angle_from_the_leaving_atom": 89}, {"atoms": "Si2–N5", "group": "NH(Si)", "length_ang": 1.736, "bond_order": 0.74, "charge": -1.18, "hydrogen_bonds_accepted": 0, "angle_from_the_leaving_atom": 90}, {"atoms": "Si2–O9", "group": "O(O)", "length_ang": 1.773, "bond_order": 0.54, "charge": -0.58, "hydrogen_bonds_accepted": 0, "angle_from_the_leaving_atom": 178}], "imaginary_modes_counted_as_real_per_cm": ["6i"]}, {"point": "saddle 3", "what": "Between the two ends of its descents, Si2–N7 breaks.", "unstable_mode_per_cm": "61i", "that_mode_mostly_changes": ["Si2–N7"], "free_energy_at_25_C_kJ_per_mol": {"ωB97M-V": 40.6, "PBE0-D3(BJ)": 47.1, "r²SCAN-D4": 34.6, "LC-ωPBE-D3(BJ)": 52.3, "ωB97M-V in C-PCM": 43.7}, "energy_without_thermal_terms_by_ωB97M-V_kJ_per_mol": -33.1, "note": "By ωB97M-V, with the thermal terms, it lies under a neighbouring minimum, and so is no barrier from that side.", "centre": "Si2", "centre's_charge": 1.78, "centre's_neighbours": [{"atoms": "Si2–N7", "group": "NH₂(Si), which leaves", "length_ang": 2.607, "bond_order": 0.15, "charge": -0.99, "hydrogen_bonds_accepted": 0}, {"atoms": "Si2–O1", "group": "OH", "length_ang": 1.676, "bond_order": 0.68, "charge": -0.92, "hydrogen_bonds_accepted": 0, "angle_from_the_leaving_atom": 174}, {"atoms": "Si2–N3", "group": "NH(Si)", "length_ang": 1.721, "bond_order": 0.76, "charge": -1.18, "hydrogen_bonds_accepted": 0, "angle_from_the_leaving_atom": 82}, {"atoms": "Si2–N5", "group": "NH(Si)", "length_ang": 1.721, "bond_order": 0.76, "charge": -1.18, "hydrogen_bonds_accepted": 0, "angle_from_the_leaving_atom": 82}, {"atoms": "Si2–O10", "group": "O(O)", "length_ang": 1.692, "bond_order": 0.68, "charge": -0.61, "hydrogen_bonds_accepted": 0, "angle_from_the_leaving_atom": 73}]}, {"point": "the products' complex", "molecules": "Si₃H₉N₂O₃⁻ + SiH₅N + 3 H₂O", "free_energy_at_25_C_kJ_per_mol": {"ωB97M-V": -1.7, "PBE0-D3(BJ)": 0.6, "r²SCAN-D4": -9.6, "LC-ωPBE-D3(BJ)": 6.7, "ωB97M-V in C-PCM": -2.8}, "energy_without_thermal_terms_by_ωB97M-V_kJ_per_mol": -78.4, "centre": "Si2", "centre's_charge": 1.79, "centre's_neighbours": [{"atoms": "Si2–N7", "group": "NH₂(Si), which leaves", "length_ang": 4.874, "bond_order": 0, "charge": -1.01, "hydrogen_bonds_accepted": 1}, {"atoms": "Si2–O1", "group": "O", "length_ang": 1.591, "bond_order": 0.95, "charge": -1.03, "hydrogen_bonds_accepted": 3}, {"atoms": "Si2–N3", "group": "NH(Si)", "length_ang": 1.719, "bond_order": 0.74, "charge": -1.2, "hydrogen_bonds_accepted": 0}, {"atoms": "Si2–N5", "group": "NH(Si)", "length_ang": 1.725, "bond_order": 0.73, "charge": -1.2, "hydrogen_bonds_accepted": 0}, {"atoms": "Si2–O9", "group": "O(O)", "length_ang": 1.711, "bond_order": 0.62, "charge": -0.57, "hydrogen_bonds_accepted": 0}]}], "barrier": {"at_25_C_kJ_per_mol": {"ωB97M-V": 60.0, "PBE0-D3(BJ)": 59.2, "r²SCAN-D4": 47.0, "LC-ωPBE-D3(BJ)": 63.8, "ωB97M-V in C-PCM": 59.2}, "range_over_the_methods_kJ_per_mol": 16.8, "that_range_as_percent_of_ωB97M-V's_barrier": 28, "by_ωB97M-V_it_runs": "from the separate reactants to saddle 2", "its_parts_by_ωB97M-V_kJ_per_mol": {"energy_in_a_vacuum": -87.7, "the_continuum": 71.7, "zero_point_energy": 10.0, "thermal_enthalpy": -6.8, "minus_T_times_entropy": 72.8}, "the_same_rise_by_the_structures'_B3LYP-D4_kJ_per_mol": 72.7}, "rates": [{"celsius": 25, "barrier_by_ωB97M-V_kJ_per_mol": 60.0, "log10_of_the_rate_per_second_with_1_mol_per_L_of_etchant": {"ωB97M-V": 2.3, "PBE0-D3(BJ)": 2.4, "r²SCAN-D4": 4.6, "LC-ωPBE-D3(BJ)": 1.6, "ωB97M-V in C-PCM": 2.4}, "log10_of_the_dilute_rate_constant_from_the_separate_reactants_by_ωB97M-V_L_per_mol_s": 2.3}, {"celsius": 80, "barrier_by_ωB97M-V_kJ_per_mol": 72.9, "log10_of_the_rate_per_second_with_1_mol_per_L_of_etchant": {"ωB97M-V": 2.1, "PBE0-D3(BJ)": 2.2, "r²SCAN-D4": 4.2, "LC-ωPBE-D3(BJ)": 1.5, "ωB97M-V in C-PCM": 2.2}}], "net_reaction": {"about": "That bond's reaction with the neutral reagent, between separate molecules in the continuum with no explicit water, each at 1 mol/L but for water, which is pure. Against eight measured equilibria, ωB97M-V's net reactions are 28 kJ/mol (109%) too favourable for the four in which HF replaces a borate's OH, and 6 (47%) off on average for the rest.", "smiles": "OO + O[Si](N[SiH3])(N[SiH3])N[SiH3] >> N[SiH3] + OO[Si](O)(N[SiH3])N[SiH3]", "free_energy_at_25_C_kJ_per_mol": {"ωB97M-V": -16.9, "PBE0-D3(BJ)": -10.7, "r²SCAN-D4": -22.4, "LC-ωPBE-D3(BJ)": -7.0, "CCSD(T)": -17.7, "ωB97M-V in C-PCM": -21.4}, "energy_without_thermal_terms_by_ωB97M-V_kJ_per_mol": -12.1}, "other_saddles_or_held_points": {"about": "These are the structures' own B3LYP-D4 energies, with no thermal terms, above the reactants' complex. None is on the paths above.", "list": [{"between": ["the products' complex", "an adduct"], "is_a_saddle": true, "energy_kJ_per_mol": 45.5, "changing_bonds_ang": ["Si–N 2.50"]}, {"between": ["intermediate 3", "intermediate 1"], "is_a_saddle": true, "energy_kJ_per_mol": 67.4, "changing_bonds_ang": ["N–H 1.22", "O–H 1.31"]}, {"between": ["intermediate 1", "an adduct"], "is_a_saddle": true, "energy_kJ_per_mol": 81.8, "changing_bonds_ang": ["N–H 1.22", "O–H 1.31", "O–H 1.66"]}, {"between": ["intermediate 1", "an adduct"], "is_a_saddle": true, "energy_kJ_per_mol": 83.5, "changing_bonds_ang": ["N–H 1.21", "O–H 1.33", "O–H 1.65"]}]}, "starts_in_the_search": 9424, "series": ["Si(OH)–NHSiH₃, with NHSiH₃ or OSiH₃ on the centre, in which what changes is the number of OSiH₃ groups on the centre", "Si(OH)–NHSiH₃, with OH or NHSiH₃ on the centre, in which what changes is the number of NHSiH₃ groups on the centre", "Si(NHSiH₃)₂(OH)–NHSiH₃ with each etchant"], "structures_ang": {"the separate cluster": ["O -1.642 1.956 1.097", "Si -0.668 0.777 0.466", "N 0.678 0.468 1.483", "Si 1.317 -1.089 1.892", "N -0.124 1.355 -1.051", "Si 1.510 1.366 -1.620", "N -1.495 -0.709 0.227", "Si -1.572 -1.609 -1.249", "H -2.091 1.777 1.937", "H 1.152 1.270 1.901", "H 2.598 -0.873 2.610", "H 1.571 -1.911 0.683", "H 0.411 -1.870 2.775", "H -0.816 1.770 -1.677", "H 2.138 0.027 -1.495", "H 1.485 1.760 -3.050", "H 2.373 2.328 -0.883", "H -2.014 -1.101 1.014", "H -2.256 -2.893 -0.956", "H -2.333 -0.905 -2.315", "H -0.219 -1.894 -1.790"], "the reactants' complex": ["O 0.903 -1.049 -0.770", "Si -0.396 -0.211 -0.330", "N -0.216 1.472 -0.700", "Si -1.388 2.519 -1.393", "N -0.709 -0.291 1.376", "Si -0.803 1.049 2.451", "N -1.859 -0.763 -1.077", "Si -3.351 -1.072 -0.273", "O 3.018 0.310 -1.365", "O 2.861 1.488 -0.541", "O 2.261 -2.048 1.247", "O 3.264 0.395 1.895", "O 0.732 -2.978 -2.571", "H 2.166 -0.222 -1.166", "H 0.744 1.823 -0.644", "H -0.879 3.914 -1.319", "H -1.686 2.233 -2.826", "H -2.683 2.448 -0.670", "H -0.701 -1.212 1.815", "H 0.477 1.802 2.583", "H -1.152 0.528 3.800", "H -1.841 2.031 2.047", "H -1.836 -0.967 -2.076", "H -3.286 -2.212 0.682", "H -3.842 0.102 0.495", "H -4.364 -1.408 -1.308", "H 3.043 1.142 0.377", "H 2.955 -2.610 0.873", "H 1.727 -1.718 0.456", "H 2.913 -0.520 1.731", "H 2.635 0.799 2.513", "H 0.515 -2.543 -3.408", "H 0.778 -2.231 -1.902"], "saddle 1": ["O -1.303 0.888 -0.174", "Si 0.205 0.288 0.236", "N 0.813 -1.061 -0.652", "Si 1.709 -0.948 -2.120", "N 1.194 1.574 -0.467", "Si 0.612 2.956 -1.302", "N 0.568 0.494 1.908", "Si 1.432 1.820 2.588", "O -1.134 -1.465 1.080", "O -2.296 -0.834 1.694", "O -2.195 -2.657 -0.957", "O 0.059 -2.929 2.909", "O -2.398 -0.349 -2.348", "H -1.706 0.494 -0.988", "H 0.482 -1.992 -0.409", "H 1.858 -2.333 -2.645", "H 1.036 -0.138 -3.170", "H 3.074 -0.386 -1.945", "H 2.207 1.512 -0.377", "H -0.191 2.619 -2.509", "H 1.788 3.751 -1.752", "H -0.236 3.849 -0.465", "H 0.168 -0.173 2.564", "H 2.849 1.897 2.144", "H 0.819 3.146 2.306", "H 1.434 1.628 4.064", "H -2.330 -0.007 1.166", "H -3.041 -3.029 -0.670", "H -1.786 -2.225 -0.127", "H -0.405 -2.355 2.221", "H 0.824 -2.406 3.188", "H -2.364 -1.249 -1.925", "H -1.747 -0.382 -3.066"], "intermediate 1": ["O -1.109 0.977 -1.180", "Si 0.301 -0.042 -0.837", "N -0.669 -1.464 -0.557", "Si -2.380 -1.567 -0.564", "N 1.061 0.239 -2.391", "Si 2.336 -0.674 -3.097", "N 0.720 0.962 0.564", "Si 2.357 1.159 1.087", "O 1.904 -0.989 -0.521", "O 1.868 -2.119 0.377", "O -0.470 -0.427 2.729", "O -2.567 2.516 0.530", "O -2.754 1.060 2.948", "H -1.482 0.877 -2.066", "H -0.169 -2.293 -0.240", "H -2.993 -1.203 -1.872", "H -3.065 -0.743 0.468", "H -2.744 -2.987 -0.292", "H 0.662 0.974 -2.972", "H 3.704 -0.423 -2.568", "H 2.388 -0.261 -4.534", "H 2.114 -2.144 -3.101", "H 0.141 1.795 0.682", "H 2.367 2.299 2.048", "H 3.338 1.489 0.021", "H 2.865 -0.020 1.842", "H 2.231 -1.746 1.202", "H -0.043 0.014 1.946", "H -0.656 -1.329 2.427", "H -2.633 2.008 1.368", "H -2.052 1.935 -0.083", "H -2.629 1.630 3.722", "H -1.941 0.495 2.915"], "saddle 2": ["O 1.675 -0.011 2.178", "Si 0.666 0.100 0.758", "N -0.252 -1.477 1.105", "Si 0.497 -3.027 0.707", "N -0.096 1.517 1.411", "Si 0.222 2.311 2.905", "N 1.978 -0.036 -0.380", "Si 1.897 -0.218 -2.094", "O -0.407 0.196 -0.770", "O -1.688 -0.478 -0.572", "O -0.990 2.622 -1.767", "O -3.233 1.707 -0.187", "O -1.795 -2.041 -2.732", "H 2.339 -0.712 2.167", "H -1.187 -1.195 0.360", "H -0.351 -4.109 1.260", "H 0.574 -3.140 -0.763", "H 1.855 -3.122 1.295", "H -0.856 1.911 0.862", "H 1.604 2.848 3.025", "H -0.029 1.476 4.111", "H -0.706 3.474 2.981", "H 2.918 0.035 0.006", "H 1.356 0.950 -2.837", "H 1.176 -1.428 -2.560", "H 3.312 -0.373 -2.547", "H -0.580 -1.474 2.076", "H -1.128 2.519 -2.720", "H -0.736 1.713 -1.444", "H -2.667 2.294 -0.724", "H -2.743 0.844 -0.258", "H -0.864 -2.221 -2.929", "H -1.765 -1.455 -1.923"], "intermediate 2": ["O -0.421 1.400 0.307", "Si -0.438 -0.108 -0.431", "N -1.738 0.806 -1.770", "Si -2.993 1.858 -1.031", "N -1.681 -1.249 -0.024", "Si -1.585 -2.327 1.318", "N 0.635 -0.452 -1.754", "Si 2.040 -1.442 -1.606", "O 0.669 -0.831 0.753", "O 1.212 0.118 1.731", "O 1.546 3.077 -0.792", "O 3.222 1.505 0.813", "O 1.303 -1.254 3.943", "H 0.737 2.589 -0.527", "H -1.157 1.376 -2.396", "H -2.415 3.203 -0.854", "H -4.136 1.924 -1.973", "H -3.443 1.268 0.243", "H -2.517 -1.339 -0.599", "H -2.905 -3.023 1.379", "H -0.557 -3.395 1.208", "H -1.403 -1.649 2.628", "H 0.352 -0.249 -2.710", "H 1.782 -2.803 -1.066", "H 2.559 -1.626 -2.994", "H 3.146 -0.847 -0.816", "H -2.156 0.092 -2.378", "H 2.244 2.593 -0.293", "H 0.182 1.257 1.094", "H 3.796 0.915 0.302", "H 2.465 0.910 1.141", "H 1.255 -0.720 3.081", "H 0.399 -1.575 4.076"], "intermediate 3": ["O 0.369 1.601 0.043", "Si 0.587 -0.051 0.160", "N -0.026 -0.908 1.561", "Si -1.321 -2.058 1.415", "N 1.599 -0.900 -0.966", "Si 1.059 -1.436 -2.514", "N 2.268 0.460 1.259", "Si 3.248 1.807 0.583", "O -0.854 -0.444 -0.795", "O -1.693 0.708 -1.136", "O -2.524 0.158 -3.542", "O -1.535 1.242 2.938", "O -3.267 1.463 0.777", "H 1.933 0.733 2.191", "H 0.617 -1.117 2.324", "H -2.652 -1.436 1.232", "H -1.356 -2.792 2.712", "H -1.125 -3.078 0.352", "H 2.569 -1.111 -0.741", "H 2.274 -1.946 -3.216", "H 0.497 -0.356 -3.366", "H 0.086 -2.560 -2.497", "H 2.842 -0.375 1.421", "H 2.686 3.077 1.078", "H 3.244 1.727 -0.889", "H 4.635 1.646 1.080", "H -0.476 1.693 -0.477", "H -1.719 0.052 -4.069", "H -2.188 0.373 -2.609", "H -2.200 1.378 2.221", "H -0.950 0.553 2.555", "H -3.965 0.799 0.880", "H -2.663 1.101 0.037"], "saddle 3": ["O 1.792 -0.553 -0.020", "Si 0.167 -0.285 0.291", "N -0.478 -1.845 -0.042", "Si 0.442 -3.201 -0.586", "N 0.245 0.241 1.927", "Si 1.699 0.440 2.836", "N -2.354 0.311 0.588", "Si -3.328 -0.502 1.793", "O 0.951 1.275 -1.681", "O -0.208 0.916 -0.841", "O 2.126 3.147 -0.207", "O -0.117 3.157 -3.216", "O 0.726 -0.493 -3.648", "H 2.036 0.043 -0.761", "H -1.469 -2.024 0.094", "H -0.504 -4.338 -0.732", "H 1.514 -3.607 0.359", "H 1.090 -2.975 -1.907", "H -0.611 0.451 2.433", "H 2.482 -0.815 2.981", "H 1.305 0.902 4.193", "H 2.616 1.458 2.256", "H -2.264 1.320 0.723", "H -2.703 -0.244 3.112", "H -3.296 -1.951 1.482", "H -4.744 -0.053 1.838", "H 0.276 2.434 -2.642", "H 2.420 2.687 0.593", "H 1.690 2.435 -0.762", "H -0.551 2.686 -3.942", "H -2.663 0.169 -0.376", "H 0.888 -1.354 -3.234", "H 0.824 0.169 -2.901"], "the products' complex": ["O 1.297 -0.194 0.813", "Si -0.179 -0.787 0.858", "N -0.638 -1.658 -0.552", "Si -2.212 -1.699 -1.265", "N -1.429 0.354 1.194", "Si -2.715 0.341 2.343", "N 1.703 1.479 -3.025", "Si -0.027 1.299 -2.958", "O -0.312 -1.981 2.076", "O -0.006 -1.437 3.395", "O 1.663 2.434 0.676", "O 2.823 -0.612 -1.363", "O 2.638 -1.127 2.859", "H 2.086 2.329 -2.605", "H 0.097 -2.159 -1.051", "H -2.641 -0.391 -1.828", "H -3.249 -2.103 -0.280", "H -2.188 -2.690 -2.371", "H -1.348 1.223 0.662", "H -2.375 1.000 3.634", "H -3.880 1.072 1.778", "H -3.114 -1.055 2.639", "H 2.136 1.351 -3.942", "H -0.784 2.258 -3.811", "H -0.445 1.507 -1.554", "H -0.353 -0.071 -3.415", "H 0.989 -1.387 3.375", "H 0.944 2.770 0.122", "H 1.502 1.447 0.721", "H 2.483 0.089 -1.967", "H 2.265 -0.500 -0.547", "H 3.037 -0.396 3.354", "H 2.234 -0.707 2.035"]}, "run_times": ["search by a learned potential (OrbMol-v2) plus a model of solvation (33 atoms): 904 s on 32 vCPUs (AMD EPYC).", "convergence of saddles, with the descents to their ends, by B3LYP-D4 in C-PCM water, in PySCF, 7 runs (33 atoms): 719 to 962 s each on 16 vCPUs (AMD EPYC, Intel Xeon).", "relaxation of the lowest candidates by B3LYP-D4 in C-PCM water, in PySCF, 5 runs (33 atoms): 554 to 1,135 s each on 16 vCPUs (AMD EPYC, Intel Xeon).", "vibrations by B3LYP-D4 in C-PCM water, in PySCF, 8 runs (33 atoms): 859 to 1,683 s each on 32 vCPUs (AMD EPYC, Intel Xeon).", "def2-TZVPD single points in PySCF, in four functionals in SMD water, and in ωB97M-V also in C-PCM and a vacuum, 11 runs (33 atoms): 782 to 1,340 s each on 8 vCPUs (AMD EPYC, Intel Xeon).", "search by a learned potential (OrbMol-v2) plus a model of solvation, 3 runs (12 to 21 atoms): 92 to 337 s each on 16 vCPUs (AMD EPYC).", "relaxation of the lowest candidates by B3LYP-D4 in C-PCM water, in PySCF, 2 runs (18 to 21 atoms): 253 to 268 s each on 8 vCPUs (AMD EPYC).", "vibrations by B3LYP-D4 in C-PCM water, in PySCF, 2 runs (18 to 21 atoms): 239 to 590 s each on 16 vCPUs (AMD EPYC).", "relaxation of the lowest candidates by B3LYP-D4 in C-PCM water, in PySCF, 3 runs (4 to 12 atoms): 19 to 139 s each on 4 vCPUs (AMD EPYC).", "vibrations by B3LYP-D4 in C-PCM water, in PySCF, 3 runs (4 to 12 atoms): 13 to 170 s each on 4 vCPUs (AMD EPYC).", "search by a learned potential (OrbMol-v2) plus a model of solvation, 2 runs (4 to 7 atoms): 22 to 60 s each on 4 vCPUs (AMD EPYC).", "def2-TZVPD single points in PySCF, in four functionals in SMD water, and in ωB97M-V also in C-PCM and a vacuum, 5 runs (4 to 21 atoms): 22 to 274 s each on 4 vCPUs (AMD EPYC, Intel Xeon)."]}